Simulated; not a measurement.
{"case": "Be in place of Ga or In at the interface of In₀.₂₅Ga₀.₇₅As on GaAs(001)", "method": "The results below are calculated by density functional theory, and not measured. Each follows the name of its functional. The learned potential PET-MAD relaxed 109 starting structures. From its lowest and displacements of the best, r²SCAN in our DFT code (PAW, 500 eV, Gaussian smearing of 0.1 eV) relaxed 22 to 0.02 eV/Å on a shifted 3×3 k-mesh, and gave the listed sites' values on 7×7. The cell keeps the clean superlattice's size. HSE06, also in our DFT code, ran on the whole cell at r²SCAN's structures. Its value is its difference from r²SCAN on 2×2, added to r²SCAN's. Taking that on 2×2 with another shift instead moves the energies and shifts that are given by up to 0.02 eV. For 1 of HSE06's sites our DFT code warned that a state with a gap or unpaired electrons might lie lower, which wasn't pursued. Band edges are the bulk crystal's in the same functional, placed in the cell by the potential at its atoms. For the lower density, only each region's lowest site, and any undistorted rival of a distorted one, were relaxed again by r²SCAN in a wider cell, with spin where they had it and values on 4×4. The meshes leave a change of under about 0.03 eV between the densities unresolved. A site has spin only where a moment is given. Nothing has spin–orbit coupling.", "check_against_measurements": "Eight partition energies, of B, P and As between Si or Ge and SiGe and of Be and Zn at junctions on GaAs and InP, were compared with values worked out from measured concentrations, after scaling to the measured alloy where that differed. r²SCAN had the preferred side right in all eight and missed them by 0.05 eV (root mean square), and HSE06 by 0.07 eV, against 0.12 eV for guessing no preference. Arsenic was tested only against Ge, and the values on Si are means over two ordered alloys, of which that with 25% Ge gave P no preference. No measurement tested the segregation energies to the interface itself, the shifts, the offsets, any interstitial, any other dopant or host, or any other sort of junction.", "numerical_checks": "In 13 cases at such junctions, r²SCAN single points in VASP came within 0.02 eV of our DFT code's for one segregation energy each and any shift, and a finer k-mesh moved those by up to 0.02 eV. A longer search found no lower site for that energy. In eight more, with Li, Na, Cu, Br, Tl, Pb, Sc and Cd, r²SCAN in VASP came within 0.03 eV.", "limits": "This is one ordered interface at 0 K, with one dopant atom in each cell. It has no steps, dislocations, vacancies, clusters or second phases, which can dominate a real sample, and nothing tests whether so much of the dopant would dissolve.", "interface": "Calculated figures here are r²SCAN's, unless another method is named. The cell is a coherent (001) superlattice of 28 Å of GaAs and 29 Å of In₀.₂₅Ga₀.₇₅As, in the zinc-blende structure, at r²SCAN's lattice constant of GaAs (a = 5.667 Å). The In₀.₂₅Ga₀.₇₅As is compressed by 2.0% in the plane. The In₀.₂₅Ga₀.₇₅As is an ordered stand-in for the random alloy, in which every As has one In and three Ga neighbours. Its cation planes are alternately half In and pure Ga, and the boundary is taken at the plane of Ga before the first with In. The atoms and the period were relaxed in r²SCAN from the ideal lattice's sites. No intermixed or stepped interface was tried, and there are no dislocations.", "definitions": "The segregation energy is that of the cell with Be on the lowest site found at the interface, less that with it on the lowest found in one side's interior, both in place of Ga or In. It is negative where the dopant prefers the interface, which reaches from about 3.5 Å under the boundary to 3.7 Å over it. The boundary is the height at which GaAs, below, meets In₀.₂₅Ga₀.₇₅As. The energies in sites count from that lowest site at the interface. Every cell is neutral and has one dopant, so in an interior too the dopants form a sheet. Its carriers can pass to the other side, 1 to 2 nm away, so that reference isn't a bulk crystal's at a set Fermi level. The shift is the rise that the dopant gives to the bands of In₀.₂₅Ga₀.₇₅As against those of GaAs, from the electrostatic potential at each side's deep atoms, followed along its slope to the boundary. Only one of the cell's two interfaces is doped. An offset is the edge of In₀.₂₅Ga₀.₇₅As less that of GaAs. Sites that replace different atoms are compared at the chemical potentials that the crystals GaAs and InGa₃As₄ set. It wasn't tried in place of As or as an interstitial, where it may lie lower.", "dopant_density_in_1e14_per_cm2": 1.56, "segregation_energy_eV": {"from the interior of GaAs": {"r2SCAN": -0.09, "HSE06": -0.09}, "from the interior of In₀.₂₅Ga₀.₇₅As": {"r2SCAN": 0.0, "HSE06": 0.0}}, "band_offset_shift_eV": {"r2SCAN": null, "HSE06": null}, "lowest_site_at_the_interface": {"relaxed_in": "r2SCAN", "place": "the second atomic layer of In₀.₂₅Ga₀.₇₅As", "sort": "in place of Ga", "height_over_the_boundary_A": 3.0, "neighbours": "4 As at 2.28 to 2.29 Å", "replaces_atom": 87}, "partition_energy_eV": {"inside In₀.₂₅Ga₀.₇₅As less inside GaAs": {"r2SCAN": -0.09, "HSE06": -0.09}}, "band_offsets_eV": {"r2SCAN": {"clean": {"valence": 0.11, "conduction": -0.23}}, "HSE06": {"clean": {"valence": 0.12, "conduction": -0.24}}}, "at_a_lower_density_in_r2SCAN": {"dopant_density_in_1e14_per_cm2": 0.78, "segregation_energy_eV": {"from the interior of GaAs": -0.09, "from the interior of In₀.₂₅Ga₀.₇₅As": 0.0}, "band_offset_shift_eV": null, "neighbours_at_the_interface": "4 As at 2.29 Å"}, "sites": [{"relaxed_in": "r2SCAN", "place": "the interior of GaAs", "sort": "in place of Ga", "height_over_the_boundary_A": -14.2, "neighbours": "4 As at 2.29 Å", "replaces_atom": 37, "counts_as_the_interface": false, "energy_eV": {"r2SCAN": 0.09, "HSE06": 0.09}}, {"relaxed_in": "r2SCAN", "place": "the seventh atomic layer of GaAs", "sort": "in place of Ga", "height_over_the_boundary_A": -8.5, "neighbours": "4 As at 2.29 Å", "replaces_atom": 53, "counts_as_the_interface": false, "energy_eV": {"r2SCAN": 0.08}}, {"relaxed_in": "r2SCAN", "place": "the third atomic layer of GaAs", "sort": "in place of Ga", "height_over_the_boundary_A": -2.8, "neighbours": "4 As at 2.29 Å", "replaces_atom": 69, "counts_as_the_interface": true, "energy_eV": {"r2SCAN": 0.05}, "band_offset_shift_eV": {"r2SCAN": null}}, {"relaxed_in": "r2SCAN", "place": "the third atomic layer of GaAs", "sort": "in place of Ga", "height_over_the_boundary_A": -2.8, "neighbours": "4 As at 2.30 Å", "replaces_atom": 71, "counts_as_the_interface": true, "energy_eV": {"r2SCAN": 0.09}, "band_offset_shift_eV": {"r2SCAN": null}}, {"relaxed_in": "r2SCAN", "place": "the first atomic layer of GaAs", "sort": "in place of Ga", "height_over_the_boundary_A": 0.0, "neighbours": "4 As at 2.29 to 2.30 Å", "replaces_atom": 77, "counts_as_the_interface": true, "energy_eV": {"r2SCAN": 0.04, "HSE06": 0.04}, "band_offset_shift_eV": {"r2SCAN": null, "HSE06": null}}, {"relaxed_in": "r2SCAN", "place": "the second atomic layer of In₀.₂₅Ga₀.₇₅As", "sort": "in place of Ga", "height_over_the_boundary_A": 3.0, "neighbours": "4 As at 2.28 to 2.29 Å", "replaces_atom": 87, "counts_as_the_interface": true, "energy_eV": {"r2SCAN": 0.0, "HSE06": 0.0}, "band_offset_shift_eV": {"r2SCAN": null, "HSE06": null}}, {"relaxed_in": "r2SCAN", "place": "the interior of In₀.₂₅Ga₀.₇₅As", "sort": "in place of In", "height_over_the_boundary_A": 14.7, "neighbours": "4 As at 2.29 Å", "replaces_atom": 117, "counts_as_the_interface": false, "energy_eV": {"r2SCAN": 0.02}}, {"relaxed_in": "r2SCAN", "place": "the interior of In₀.₂₅Ga₀.₇₅As", "sort": "in place of Ga", "height_over_the_boundary_A": 14.7, "neighbours": "4 As at 2.29 Å", "replaces_atom": 119, "counts_as_the_interface": false, "energy_eV": {"r2SCAN": 0.0, "HSE06": 0.0}}], "change_in_an_electrons_potential_energy": {"about": "In r²SCAN, with the dopant on that lowest site: the median over the other atoms in slices of 4 Å, against the deep atoms of GaAs.", "height_over_the_boundary_A": [-26, -22, -18, -14, -10, -6, -2, 1, 6, 10, 14, 18, 22, 26, 29], "eV": [-0.04, -0.03, -0.02, 0.0, 0.03, 0.09, 0.17, 0.28, 0.25, 0.05, 0.0, -0.03, -0.04, -0.05, -0.04]}, "why_null": ["For r²SCAN's shift, HSE06's shift, the lower density's shift and a shift in sites: the doped cell has a partly filled band or bent bands, so that the shift depends on where it's read."], "structures": {"about": "Cartesian positions in Å, both relaxed in r²SCAN. The doped one has the lowest site at the interface, and began from PET-MAD's relaxed structure. Atoms count from 1.", "cell": [[8.0147, 0.0, 0.0], [0.0, 8.0147, 0.0], [0.0, 0.0, 57.7388]], "boundary_z": 27.62, "clean": ["As 4.007 2.028 0.699", "As -0.001 6.035 0.699", "As 4.007 5.987 0.699", "As -0.001 1.980 0.699", "Ga -0.001 0.000 2.137", "Ga 4.007 4.008 2.137", "Ga 4.007 0.000 2.095", "Ga -0.001 4.007 2.095", "As 2.012 0.000 3.533", "As 6.020 4.007 3.533", "As 6.001 0.000 3.533", "As 1.994 4.007 3.533", "Ga 2.003 2.004 4.950", "Ga 6.010 6.011 4.950", "Ga 2.003 6.011 4.950", "Ga 6.011 2.004 4.950", "As 4.007 2.006 6.367", "As 0.000 6.014 6.367", "As 4.007 6.008 6.367", "As 0.000 2.001 6.367", "Ga 0.000 0.000 7.786", "Ga 4.007 4.007 7.786", "Ga 4.007 0.000 7.781", "Ga -0.001 4.007 7.781", "As 2.004 0.000 9.200", "As 6.011 4.007 9.201", "As 6.010 0.000 9.201", "As 2.002 4.007 9.201", "Ga 2.003 2.003 10.618", "Ga 6.010 6.011 10.617", "Ga 2.003 6.011 10.617", "Ga 6.011 2.004 10.618", "As 4.007 2.003 12.034", "As 0.000 6.011 12.034", "As 4.007 6.010 12.034", "As 0.000 2.003 12.034", "Ga 0.000 0.000 13.451", "Ga 4.007 4.007 13.451", "Ga 4.007 -0.001 13.451", "Ga 0.000 4.007 13.451", "As 2.003 -0.001 14.868", "As 6.010 4.007 14.868", "As 6.011 0.000 14.868", "As 2.004 4.007 14.868", "Ga 2.003 2.003 16.285", "Ga 6.011 6.011 16.285", "Ga 2.003 6.010 16.285", "Ga 6.011 2.003 16.285", "As 4.007 2.002 17.702", "As 0.000 6.009 17.702", "As 4.007 6.011 17.702", "As 0.000 2.004 17.702", "Ga 0.000 -0.001 19.116", "Ga 4.007 4.007 19.117", "Ga 4.007 -0.001 19.121", "Ga 0.000 4.006 19.121", "As 2.001 -0.001 20.536", "As 6.008 4.007 20.536", "As 6.013 -0.001 20.536", "As 2.006 4.006 20.536", "Ga 2.003 2.003 21.953", "Ga 6.011 6.010 21.953", "Ga 2.003 6.010 21.952", "Ga 6.010 2.003 21.953", "As 4.007 1.994 23.369", "As -0.001 6.001 23.369", "As 4.007 6.020 23.369", "As -0.001 2.012 23.369", "Ga -0.001 -0.001 24.765", "Ga 4.007 4.007 24.765", "Ga 4.006 0.000 24.808", "Ga -0.001 4.007 24.808", "As 1.979 0.000 26.203", "As 5.986 4.007 26.203", "As 6.034 -0.001 26.203", "As 2.027 4.007 26.203", "Ga 2.003 2.003 27.622", "Ga 6.010 6.011 27.622", "Ga 2.002 6.011 27.622", "Ga 6.010 2.003 27.622", "As 4.006 1.900 29.031", "As -0.001 5.907 29.031", "As 4.006 6.116 29.031", "As -0.001 2.108 29.031", "In -0.002 0.000 30.529", "In 4.005 4.008 30.529", "Ga 4.006 0.001 30.583", "Ga -0.002 4.008 30.583", "As 2.067 0.001 32.084", "As 6.074 4.008 32.084", "As 5.945 0.001 32.084", "As 1.937 4.008 32.084", "Ga 2.002 2.005 33.498", "Ga 6.009 6.012 33.498", "Ga 2.002 6.012 33.497", "Ga 6.009 2.004 33.498", "As 4.006 1.923 34.911", "As -0.002 5.930 34.911", "As 4.005 6.093 34.911", "As -0.002 2.086 34.911", "In -0.001 0.001 36.434", "In 4.006 4.009 36.435", "Ga 4.006 0.001 36.441", "Ga -0.002 4.008 36.442", "As 2.079 0.001 37.966", "As 6.086 4.008 37.966", "As 5.934 0.001 37.965", "As 1.926 4.008 37.966", "Ga 2.003 2.005 39.379", "Ga 6.010 6.012 39.380", "Ga 2.002 6.012 39.379", "Ga 6.010 2.004 39.379", "As 4.006 1.927 40.793", "As -0.001 5.934 40.793", "As 4.006 6.090 40.793", "As -0.001 2.083 40.793", "In 0.000 0.001 42.320", "In 4.008 4.008 42.320", "Ga 4.007 0.001 42.320", "Ga 0.000 4.008 42.320", "As 2.081 0.001 43.848", "As 6.089 4.008 43.848", "As 5.933 0.001 43.847", "As 1.925 4.008 43.847", "Ga 2.003 2.005 45.261", "Ga 6.011 6.012 45.262", "Ga 2.003 6.012 45.261", "Ga 6.010 2.004 45.261", "As 4.007 1.928 46.675", "As 0.000 5.936 46.675", "As 4.007 6.088 46.675", "As 0.000 2.080 46.675", "In 0.000 0.001 48.206", "In 4.008 4.008 48.207", "Ga 4.007 0.001 48.199", "Ga 0.000 4.008 48.199", "As 2.085 0.001 49.730", "As 6.093 4.008 49.730", "As 5.930 0.000 49.729", "As 1.923 4.008 49.730", "Ga 2.004 2.004 51.143", "Ga 6.011 6.012 51.143", "Ga 2.004 6.011 51.143", "Ga 6.011 2.004 51.143", "As 4.007 1.939 52.557", "As 0.000 5.947 52.557", "As 4.007 6.076 52.557", "As 0.000 2.068 52.557", "In 0.000 0.000 54.111", "In 4.007 4.007 54.112", "Ga 4.007 0.000 54.058", "Ga 0.000 4.007 54.058", "As 2.108 0.000 55.610", "As 6.115 4.007 55.610", "As 5.906 0.000 55.609", "As 1.899 4.008 55.610", "Ga 2.003 2.004 57.019", "Ga 6.011 6.011 57.019", "Ga 2.003 6.011 57.019", "Ga 6.010 2.004 57.019"], "doped": ["As 4.007 2.044 0.672", "As 0.000 6.052 0.672", "As 4.007 6.004 0.672", "As 0.000 1.997 0.672", "Ga 0.000 0.017 2.114", "Ga 4.007 4.024 2.114", "Ga 4.007 0.017 2.072", "Ga 0.000 4.024 2.072", "As 2.013 0.016 3.514", "As 6.020 4.024 3.514", "As 6.001 0.016 3.514", "As 1.994 4.024 3.514", "Ga 2.004 2.020 4.935", "Ga 6.011 6.027 4.935", "Ga 2.004 6.027 4.935", "Ga 6.011 2.020 4.935", "As 4.007 2.022 6.356", "As 0.000 6.030 6.355", "As 4.007 6.024 6.356", "As 0.000 2.017 6.355", "Ga 0.000 0.016 7.779", "Ga 4.007 4.023 7.779", "Ga 4.007 0.016 7.774", "Ga 0.000 4.023 7.774", "As 2.005 0.016 9.197", "As 6.012 4.023 9.197", "As 6.010 0.016 9.197", "As 2.003 4.023 9.197", "Ga 2.004 2.020 10.618", "Ga 6.011 6.027 10.618", "Ga 2.004 6.027 10.618", "Ga 6.011 2.020 10.618", "As 4.008 2.020 12.038", "As 0.000 6.026 12.039", "As 4.008 6.026 12.038", "As 0.000 2.019 12.039", "Ga 0.000 0.015 13.460", "Ga 4.008 4.023 13.460", "Ga 4.008 0.015 13.459", "Ga 0.000 4.023 13.461", "As 2.004 0.015 14.880", "As 6.011 4.023 14.881", "As 6.011 0.015 14.880", "As 2.005 4.023 14.881", "Ga 2.005 2.018 16.302", "Ga 6.011 6.027 16.302", "Ga 2.005 6.027 16.302", "Ga 6.011 2.018 16.302", "As 4.008 2.017 17.723", "As 0.000 6.026 17.721", "As 4.008 6.028 17.723", "As 0.000 2.019 17.721", "Ga 0.000 0.015 19.143", "Ga 4.008 4.023 19.142", "Ga 4.008 0.015 19.151", "Ga 0.000 4.023 19.143", "As 1.999 0.015 20.566", "As 6.010 4.023 20.560", "As 6.016 0.015 20.566", "As 2.005 4.023 20.560", "Ga 2.001 2.022 21.987", "Ga 6.014 6.024 21.988", "Ga 2.001 6.023 21.988", "Ga 6.014 2.022 21.988", "As 4.007 2.013 23.398", "As 0.000 6.011 23.409", "As 4.008 6.032 23.398", "As 0.000 2.034 23.408", "Ga 0.000 0.016 24.805", "Ga 4.008 4.023 24.809", "Ga 4.007 0.016 24.838", "Ga 0.000 4.023 24.872", "As 1.985 0.016 26.228", "As 5.978 4.023 26.253", "As 6.030 0.016 26.227", "As 2.037 4.023 26.253", "Ga 2.045 2.009 27.677", "Ga 5.970 6.037 27.677", "Ga 2.045 6.037 27.677", "Ga 5.969 2.009 27.677", "As 4.007 1.796 29.116", "As 0.000 5.942 29.028", "As 4.007 6.250 29.115", "As 0.000 2.106 29.028", "In -0.001 0.017 30.577", "In 4.007 4.023 30.439", "Be 4.006 0.016 30.551", "Ga -0.001 4.024 30.556", "As 2.195 0.017 31.943", "As 6.060 4.025 32.034", "As 5.818 0.017 31.942", "As 1.955 4.024 32.033", "Ga 2.014 1.978 33.390", "Ga 6.001 6.072 33.390", "Ga 2.014 6.071 33.390", "Ga 6.001 1.978 33.390", "As 4.007 1.937 34.836", "As 0.000 5.960 34.806", "As 4.007 6.113 34.836", "As 0.000 2.090 34.807", "In 0.000 0.018 36.343", "In 4.007 4.025 36.347", "Ga 4.008 0.018 36.359", "Ga 0.000 4.025 36.323", "As 2.076 0.019 37.888", "As 6.095 4.027 37.876", "As 5.939 0.020 37.888", "As 1.921 4.026 37.876", "Ga 2.000 2.026 39.296", "Ga 6.014 6.028 39.296", "Ga 2.001 6.027 39.296", "Ga 6.014 2.026 39.296", "As 4.007 1.948 40.714", "As 0.000 5.951 40.721", "As 4.008 6.106 40.715", "As 0.000 2.103 40.721", "In 0.000 0.020 42.247", "In 4.007 4.027 42.247", "Ga 4.007 0.020 42.243", "Ga 0.000 4.028 42.251", "As 2.082 0.020 43.779", "As 6.087 4.027 43.782", "As 5.932 0.020 43.779", "As 1.927 4.027 43.782", "Ga 2.004 2.023 45.197", "Ga 6.010 6.032 45.197", "Ga 2.004 6.032 45.197", "Ga 6.010 2.023 45.197", "As 4.007 1.947 46.617", "As 0.000 5.955 46.615", "As 4.007 6.107 46.617", "As 0.000 2.099 46.615", "In -0.001 0.020 48.151", "In 4.007 4.027 48.150", "Ga 4.007 0.020 48.144", "Ga -0.001 4.027 48.143", "As 2.084 0.019 49.679", "As 6.092 4.026 49.678", "As 5.930 0.019 49.679", "As 1.922 4.026 49.678", "Ga 2.003 2.023 51.096", "Ga 6.011 6.030 51.096", "Ga 2.003 6.030 51.096", "Ga 6.011 2.023 51.096", "As 4.007 1.958 52.514", "As -0.001 5.965 52.514", "As 4.007 6.093 52.514", "As -0.001 2.086 52.514", "In 0.000 0.018 54.072", "In 4.007 4.026 54.073", "Ga 4.007 0.018 54.019", "Ga -0.001 4.025 54.019", "As 2.107 0.017 55.575", "As 6.115 4.025 55.575", "As 5.906 0.017 55.575", "As 1.899 4.025 55.575", "Ga 2.003 2.021 56.988", "Ga 6.011 6.028 56.988", "Ga 2.003 6.028 56.988", "Ga 6.011 2.021 56.988"]}, "run_times": ["r²SCAN relaxation in our DFT code, 23 runs (160 atoms): 259 to 772 s each on 16 vCPUs (AMD EPYC).", "search of the dopant's sites with the learned potential PET-MAD (160 atoms): 181 s on 16 vCPUs (Intel Xeon).", "r²SCAN single point in our DFT code, 12 runs (2 to 160 atoms): 5 to 169 s each on 16 vCPUs (AMD EPYC).", "r²SCAN single point in our DFT code, 17 runs (160 atoms): 217 to 516 s each on 32 vCPUs (AMD EPYC).", "HSE06 single point in our DFT code, 10 runs (160 atoms): 161 to 228 s each on 32 vCPUs (AMD EPYC).", "r²SCAN relaxation in our DFT code, 4 runs (320 atoms): 176 to 507 s each on 32 vCPUs (AMD EPYC).", "r²SCAN single point in our DFT code, 4 runs (320 atoms): 502 to 1,230 s each on 60 vCPUs (Intel Xeon).", "r²SCAN band edges of a bulk crystal in our DFT code, 4 runs (2 to 8 atoms): 2 to 16 s each on 16 vCPUs (AMD EPYC).", "HSE06 band edges of a bulk crystal in our DFT code, 2 runs (2 to 8 atoms): 8 to 35 s each on 16 vCPUs (AMD EPYC)."]}